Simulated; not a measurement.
{"film": "amorphous In–Ga–Zn oxide (In:Ga:Zn = 3:2:1)", "defect": "none", "method": "Plane-wave PAW DFT in VASP 6.6.1, with the potentials In_d, Ga_d_GW, Zn, O and H, at 450 eV, in a periodic amorphous cell of about 72 metal atoms, made self-consistent at the one k-point (¼, ¼, ¼). Each run begins with a rough one in PBEsol, which in a charged cell gives a BRMIX warning, as it starts from neutral atoms. Every run is a single point at a structure that r²SCAN relaxed in our DFT code, in a cell that a learned potential had quenched. The O K edge is the absorption of X-rays by one O's 1s electron, in the dipole approximation, as the mean of three polarisations. The cell is made self-consistent, without spin, with a whole 1s electron or half of one taken from that O and from the cell, in the meta-GGA r²SCAN or LAK. With that density held, the empty levels are found at four special k-points. A line's energy is its level, plus the cost in total energy of the whole hole in the same functional, plus one constant for each method, which puts crystalline ZnO's highest peak at 537.6 eV, the median of seven published spectra, which span 1.1 eV. Lines are Gaussians, 1 eV wide at half height, and there are no vibrations or excitations of a second electron. Everything is for 528 to 548 eV. The edge is where the cross-section first reaches 0.25 Mb, the mean energy is weighted by it, and a peak is a maximum that stands out by 3% of the highest. An initial-state shift is the depth of r²SCAN's 1s level with no hole, less the mean in the perfect cell. The O were drawn at random. In, Ga and Zn count as bonded to O within 2.65, 2.35 and 2.5 Å, and to H within 2.45, 2.2 and 2.25, and H to O within 1.3.", "film's_making": "The film is modelled by 8 cubic, periodic and stoichiometric cells of 174 atoms, with no surface and no hydrogen of their own. A learned potential cooled each from a melt, at 10 K/ps from 1,900 to 700 K, at no pressure. r²SCAN relaxed the cells to zero pressure, though a cube keeps a shear stress of about 1 GPa, and aged them: it put a vacancy (neutral, and +2) or a proton at each O, or a hydride beside each metal atom, relaxed, undid that and relaxed again, and kept any form that was over 0.04 eV lower with no O–O or metal–metal bond. A wider search can still find lower ones. A sputtered or ALD film isn't made so, and its structure may differ.", "known_errors": "At three sites in r²SCAN with a whole hole, a 3×3×3 mesh in place of the four k-points changed the cross-section by 1% on average, and moved the edge and peaks by at most 0.1 eV, though a faint peak can come or go. No larger cell was tried, and no second code has repeated a spectrum.", "lab_check": "Six measured peaks of crystalline β-Ga₂O₃, In₂O₃ and Mg(OH)₂ were compared with our nearest ones. On the scale that we had fixed beforehand, from the highest peaks of ZnO and MgO, r²SCAN's with a whole hole were 1.0 eV off on average, or 30% of the peaks' spacing, which misses our bar of 15%. That matched different peaks of MgO, so after seeing the spectra we set the scale here on ZnO alone. On it the miss is 0.5 eV (15%) with a whole hole in either functional, which is no fresh test. Half a hole does as well on the oxides, but gives no separate first peak in the hydroxide. The heights weren't checked, and we found no measured spectrum of a film like these or of a defect.", "series": "O K edges: perfect cells of amorphous In–Ga–Zn oxide (In:Ga:Zn = 3:2:1)", "cell": {"name": "cell 5", "atoms": "In36 Ga24 Zn12 O102", "side_Å": 12.98, "film's_density_g/cm³": 6.15}, "atoms": [{"O": "atom 80", "neighbours_(and_how_many_O_each_metal_has)": "In at 2.06 Å (5 O), In at 2.07 Å (6 O), In at 2.14 Å (6 O)", "initial-state_shift_in_r²SCAN_eV": -0.58, "cross-section_in_Mb_at_every_0.5_eV_from_528_eV": {"r²SCAN, whole hole": "0.00 0.00 0.00 0.00 0.01 0.04 0.12 0.30 0.58 0.94 1.09 0.79 0.52 0.51 0.55 0.56 0.58 0.61 0.67 0.77 0.79 0.68 0.60 0.56 0.55 0.56 0.57 0.55 0.50 0.44 0.40 0.35 0.33 0.32 0.32 0.32 0.33 0.33 0.35 0.37 0.38"}, "peaks_in_eV_(and_Mb)": {"r²SCAN, whole hole": "532.9 (1.09), 537.8 (0.80)", "r²SCAN, half a hole": "532.8 (1.08), 537.7 (0.90), 541.0 (0.76)", "LAK, whole hole": "532.9 (1.05), 537.7 (0.76), 541.0 (0.55)"}, "edge_eV": {"r²SCAN, whole hole": 531.39, "r²SCAN, half a hole": 531.25, "LAK, whole hole": 531.35}, "mean_energy_eV": {"r²SCAN, whole hole": 538.43, "r²SCAN, half a hole": 538.58, "LAK, whole hole": 538.42}}, {"O": "atom 166", "neighbours_(and_how_many_O_each_metal_has)": "Ga at 1.84 Å (4 O), Ga at 2.08 Å (6 O), In at 2.13 Å (4 O), In at 2.39 Å (6 O)", "initial-state_shift_in_r²SCAN_eV": 0.54, "cross-section_in_Mb_at_every_0.5_eV_from_528_eV": {"r²SCAN, whole hole": "0.00 0.00 0.00 0.00 0.00 0.00 0.03 0.10 0.19 0.34 0.51 0.71 0.86 0.81 0.72 0.87 1.11 1.08 0.89 0.81 0.90 0.96 0.89 0.78 0.65 0.54 0.47 0.41 0.37 0.35 0.31 0.28 0.29 0.28 0.24 0.24 0.26 0.26 0.26 0.27 0.31"}, "peaks_in_eV_(and_Mb)": {"r²SCAN, whole hole": "534.1 (0.87), 536.2 (1.13), 538.4 (0.96)", "r²SCAN, half a hole": "534.1 (0.78), 536.2 (1.11), 538.4 (1.25)", "LAK, whole hole": "534.1 (0.83), 536.1 (1.14), 538.4 (0.92)"}, "edge_eV": {"r²SCAN, whole hole": 532.24, "r²SCAN, half a hole": 532.12, "LAK, whole hole": 532.23}, "mean_energy_eV": {"r²SCAN, whole hole": 538.36, "r²SCAN, half a hole": 538.71, "LAK, whole hole": 538.35}}, {"O": "atom 137", "neighbours_(and_how_many_O_each_metal_has)": "Ga at 1.86 Å (4 O), Ga at 2.02 Å (5 O), In at 2.12 Å (6 O), In at 2.18 Å (6 O)", "initial-state_shift_in_r²SCAN_eV": 0.3, "cross-section_in_Mb_at_every_0.5_eV_from_528_eV": {"r²SCAN, whole hole": "0.00 0.00 0.00 0.00 0.00 0.00 0.00 0.02 0.06 0.13 0.28 0.60 0.97 1.18 1.24 1.11 0.88 0.73 0.66 0.66 0.67 0.66 0.70 0.75 0.75 0.74 0.66 0.56 0.52 0.49 0.45 0.41 0.38 0.36 0.33 0.30 0.28 0.28 0.30 0.32 0.36"}, "peaks_in_eV_(and_Mb)": {"r²SCAN, whole hole": "534.9 (1.24), 539.6 (0.76)", "r²SCAN, half a hole": "535.2 (1.25), 540.1 (0.90)", "LAK, whole hole": "535.0 (1.21), 539.8 (0.73)"}, "edge_eV": {"r²SCAN, whole hole": 532.92, "r²SCAN, half a hole": 532.86, "LAK, whole hole": 532.93}, "mean_energy_eV": {"r²SCAN, whole hole": 538.86, "r²SCAN, half a hole": 539.21, "LAK, whole hole": 538.88}}, {"O": "atom 160", "neighbours_(and_how_many_O_each_metal_has)": "Ga at 1.80 Å (4 O), Zn at 1.91 Å (5 O), Zn at 1.92 Å (4 O)", "initial-state_shift_in_r²SCAN_eV": -0.2, "cross-section_in_Mb_at_every_0.5_eV_from_528_eV": {"r²SCAN, whole hole": "0.00 0.00 0.00 0.00 0.00 0.01 0.02 0.06 0.14 0.25 0.41 0.68 0.92 0.95 1.04 1.29 1.17 0.90 0.81 0.75 0.65 0.60 0.62 0.64 0.63 0.58 0.47 0.38 0.33 0.30 0.27 0.24 0.25 0.29 0.34 0.36 0.38 0.39 0.39 0.37 0.37"}, "peaks_in_eV_(and_Mb)": {"r²SCAN, whole hole": "535.6 (1.31), 539.6 (0.64)", "r²SCAN, half a hole": "535.8 (1.46), 539.4 (0.89)", "LAK, whole hole": "535.5 (1.23), 539.5 (0.63)"}, "edge_eV": {"r²SCAN, whole hole": 532.49, "r²SCAN, half a hole": 532.7, "LAK, whole hole": 532.37}, "mean_energy_eV": {"r²SCAN, whole hole": 538.58, "r²SCAN, half a hole": 538.97, "LAK, whole hole": 538.47}}, {"O": "atom 151", "neighbours_(and_how_many_O_each_metal_has)": "Ga at 1.88 Å (4 O), In at 2.09 Å (6 O), In at 2.28 Å (5 O)", "initial-state_shift_in_r²SCAN_eV": 0.02, "cross-section_in_Mb_at_every_0.5_eV_from_528_eV": {"r²SCAN, whole hole": "0.00 0.00 0.00 0.00 0.00 0.01 0.06 0.20 0.45 0.75 1.04 1.19 1.09 0.79 0.55 0.52 0.62 0.73 0.75 0.72 0.72 0.70 0.67 0.64 0.56 0.45 0.35 0.27 0.24 0.23 0.24 0.28 0.31 0.31 0.31 0.30 0.29 0.32 0.36 0.40 0.43"}, "peaks_in_eV_(and_Mb)": {"r²SCAN, whole hole": "533.5 (1.19), 536.8 (0.76)", "r²SCAN, half a hole": "534.2 (1.11), 537.8 (0.97), 544.2 (0.36)", "LAK, whole hole": "533.5 (1.17), 536.7 (0.73)"}, "edge_eV": {"r²SCAN, whole hole": 531.62, "r²SCAN, half a hole": 531.49, "LAK, whole hole": 531.55}, "mean_energy_eV": {"r²SCAN, whole hole": 538.06, "r²SCAN, half a hole": 538.23, "LAK, whole hole": 538.02}}, {"O": "atom 87", "neighbours_(and_how_many_O_each_metal_has)": "Ga at 1.88 Å (4 O), In at 2.13 Å (6 O), In at 2.26 Å (6 O)", "initial-state_shift_in_r²SCAN_eV": -0.04, "cross-section_in_Mb_at_every_0.5_eV_from_528_eV": {"r²SCAN, whole hole": "0.00 0.00 0.00 0.00 0.00 0.02 0.05 0.13 0.31 0.54 0.79 1.08 1.22 1.14 0.89 0.77 0.78 0.78 0.72 0.66 0.63 0.62 0.58 0.54 0.49 0.47 0.46 0.41 0.34 0.29 0.27 0.26 0.23 0.20 0.20 0.22 0.25 0.29 0.34 0.39 0.42"}, "peaks_in_eV_(and_Mb)": {"r²SCAN, whole hole": "534.1 (1.22)", "r²SCAN, half a hole": "534.4 (1.20)", "LAK, whole hole": "534.1 (1.22)"}, "edge_eV": {"r²SCAN, whole hole": 531.87, "r²SCAN, half a hole": 531.71, "LAK, whole hole": 531.87}, "mean_energy_eV": {"r²SCAN, whole hole": 537.95, "r²SCAN, half a hole": 538.17, "LAK, whole hole": 537.95}}, {"O": "atom 77", "neighbours_(and_how_many_O_each_metal_has)": "Ga at 1.87 Å (4 O), In at 2.18 Å (6 O), In at 2.28 Å (6 O), In at 2.31 Å (6 O)", "initial-state_shift_in_r²SCAN_eV": 0.13, "cross-section_in_Mb_at_every_0.5_eV_from_528_eV": {"r²SCAN, whole hole": "0.00 0.00 0.00 0.00 0.00 0.00 0.02 0.07 0.18 0.38 0.73 1.14 1.27 1.19 0.89 0.53 0.48 0.62 0.71 0.72 0.81 0.84 0.71 0.63 0.61 0.60 0.57 0.52 0.47 0.41 0.35 0.34 0.33 0.30 0.27 0.28 0.30 0.31 0.34 0.36 0.36"}, "peaks_in_eV_(and_Mb)": {"r²SCAN, whole hole": "534.0 (1.27), 538.3 (0.85)", "r²SCAN, half a hole": "534.4 (1.26), 538.2 (1.00)", "LAK, whole hole": "534.0 (1.24), 538.3 (0.82)"}, "edge_eV": {"r²SCAN, whole hole": 532.21, "r²SCAN, half a hole": 532.16, "LAK, whole hole": 532.21}, "mean_energy_eV": {"r²SCAN, whole hole": 538.45, "r²SCAN, half a hole": 538.71, "LAK, whole hole": 538.46}}, {"O": "atom 113", "neighbours_(and_how_many_O_each_metal_has)": "Ga at 2.02 Å (5 O), In at 2.09 Å (5 O), In at 2.12 Å (4 O), In at 2.35 Å (6 O)", "initial-state_shift_in_r²SCAN_eV": -0.08, "cross-section_in_Mb_at_every_0.5_eV_from_528_eV": {"r²SCAN, whole hole": "0.00 0.00 0.00 0.00 0.00 0.02 0.08 0.17 0.30 0.52 0.75 0.77 0.72 0.74 0.75 0.84 1.01 0.91 0.74 0.79 0.79 0.70 0.73 0.73 0.67 0.60 0.48 0.38 0.35 0.31 0.30 0.31 0.32 0.30 0.30 0.30 0.29 0.29 0.29 0.31 0.35"}, "peaks_in_eV_(and_Mb)": {"r²SCAN, whole hole": "533.3 (0.79), 536.1 (1.02), 537.7 (0.81), 539.3 (0.74)", "r²SCAN, half a hole": "533.1 (0.72), 535.9 (1.13), 537.4 (0.95), 539.8 (0.98)", "LAK, whole hole": "533.3 (0.76), 536.0 (0.96), 537.8 (0.79), 539.3 (0.70)"}, "edge_eV": {"r²SCAN, whole hole": 531.83, "r²SCAN, half a hole": 531.74, "LAK, whole hole": 531.83}, "mean_energy_eV": {"r²SCAN, whole hole": 538.34, "r²SCAN, half a hole": 538.58, "LAK, whole hole": 538.32}}], "mean_spectrum_of_those_atoms": {"cross-section_in_Mb_at_every_0.5_eV_from_528_eV": {"r²SCAN, whole hole": "0.00 0.00 0.00 0.00 0.00 0.01 0.05 0.13 0.28 0.48 0.70 0.87 0.95 0.91 0.83 0.81 0.83 0.80 0.74 0.73 0.74 0.72 0.69 0.66 0.62 0.57 0.50 0.44 0.39 0.35 0.32 0.31 0.31 0.30 0.29 0.29 0.30 0.31 0.33 0.35 0.37", "r²SCAN, half a hole": "0.00 0.00 0.00 0.00 0.01 0.03 0.08 0.17 0.29 0.47 0.64 0.77 0.87 0.91 0.88 0.93 0.97 0.91 0.87 0.90 0.92 0.90 0.88 0.86 0.82 0.75 0.66 0.58 0.51 0.46 0.41 0.39 0.37 0.35 0.34 0.34 0.34 0.35 0.37 0.39 0.41", "LAK, whole hole": "0.00 0.00 0.00 0.00 0.00 0.02 0.05 0.14 0.29 0.49 0.70 0.86 0.93 0.90 0.83 0.80 0.81 0.77 0.71 0.70 0.71 0.69 0.66 0.63 0.59 0.54 0.48 0.42 0.38 0.35 0.32 0.30 0.30 0.29 0.28 0.29 0.29 0.31 0.32 0.35 0.37"}, "peaks_in_eV_(and_Mb)": {"r²SCAN, whole hole": "534.1 (0.95)", "r²SCAN, half a hole": "534.4 (0.91), 535.9 (0.97), 537.9 (0.92)", "LAK, whole hole": "534.0 (0.93)"}, "edge_eV": {"r²SCAN, whole hole": 531.93, "r²SCAN, half a hole": 531.86, "LAK, whole hole": 531.89}, "mean_energy_eV": {"r²SCAN, whole hole": 538.38, "r²SCAN, half a hole": 538.65, "LAK, whole hole": 538.36}}, "run_times": ["r²SCAN ground state, with core levels and field gradients, in VASP (174 atoms): 596 s on 16 vCPUs (Intel Xeon).", "r²SCAN single point with a core hole, and its absorption at that density, in VASP, 8 runs (174 atoms): 1,520 to 2,558 s each on 16 vCPUs (AMD EPYC, Intel Xeon).", "r²SCAN single point with half a core hole, and its absorption at that density, in VASP, 8 runs (174 atoms): 2,056 to 2,964 s each on 16 vCPUs (AMD EPYC, Intel Xeon).", "LAK single point with a core hole, and its absorption at that density, in VASP, 8 runs (174 atoms): 2,038 to 2,920 s each on 16 vCPUs (AMD EPYC, Intel Xeon).", "LAK ground state, with core levels and field gradients, in VASP (174 atoms): 1,084 s on 16 vCPUs (AMD EPYC)."]}